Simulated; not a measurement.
{"formula": "Cs2LiY(BH4)6", "space_group": "Fm-3", "property": "large polarons", "method": {"name": "r²SCAN, by Fröhlich's model and Feynman's solution of it, from the band masses, the Born charges and the vibrations at Γ", "program": "dft", "known_error": "In our tests on six simple semiconductors and halides, the electrons' coupling lay within 20% of the value that follows from measurements in five (listed by Devreese, arXiv:cond-mat/0004497) and was half of it in CuCl (whose measured phonon we took from memory), and holes, edges of d or f bands and compounds of Pb, Bi or Po weren't tested."}, "notes": ["Masses are in electron masses, at the polar phonons' energy from each band edge, and α is the Fröhlich coupling. The model leaves out short-range forces, which can trap a carrier whatever its α.", "The remaining notes are on the crystal's structure and ground state.", "The gap in r²SCAN is typically 20 to 30% too narrow, by our tests."], "caution": "Some of these results are doubtful; see the notes after them.", "values": {"electron_frohlich_coupling": 6.98, "electron_polaron_binding_meV": null, "electron_polaron_mass_m_e": null, "hole_frohlich_coupling": 7.68, "hole_polaron_binding_meV": null, "hole_polaron_mass_m_e": null, "mean_longitudinal_polar_phonon_meV": 34}, "structure": {"cell": {"a": 11.099}, "sites": [["Cs", "8c", 0.25, 0.25, 0.25], ["Li", "4a", 0, 0, 0], ["Y", "4b", 0.5, 0.5, 0.5], ["B", "24e", 0.2507, 0, 0], ["H", "48h", 0, 0.0911, 0.1909], ["H", "48h", 0, 0.1851, 0.4092]], "relaxed_in": "r²SCAN", "starting_structure": "a calculated one from the Materials Cloud three-dimensional crystals database, as copied in the data set Massive Atomic Diversity"}, "ground_state": {"method": "r²SCAN", "program": "dft", "energy_above_hull_meV_per_atom": 0, "magnetic_order": "none"}, "notes_on_the_results": {"notes": ["ε∞ is 2.82 and ε₀ is 11.0, and 1/ε∞ − 1/ε₀, as a mean over directions, is 0.265. The longitudinal polar modes that screen most lie between 19 and 47 meV.", "Electrons, at Γ: the conductivity mass is 1.3, and α uses ⟨√m⟩² = 1.5, over 3 bands. Summed over the polar modes, α is 6.98, and with a mean phonon of 34 meV the length √(ħ/2mω) is 8.6 Å. The polaron is bound by 273 meV, and its mass is 34. With the band's anisotropy, the coupling is taken to add to the polaron's mass as α = 7.78 would in a round band. The bands' mixing, which is left out, would make the polaron heavier. By direction and band, the masses run from about 0.77 to 13 or more, so one mass stands for them only roughly. The polaron's binding and mass count as no value, since so strongly coupled a carrier may well trap itself and hop, which a large polaron's model doesn't describe.", "Holes, at Γ: the conductivity mass is 2.1, and α uses ⟨√m⟩² = 1.9, over 3 bands. Summed over the polar modes, α is 7.68, and with a mean phonon of 34 meV the length √(ħ/2mω) is 7.8 Å. The polaron is bound by 309 meV, and its mass is 58. The bands' mixing, which is left out, would make the polaron heavier. By direction and band, the masses run from about 0.65 to 3.9 or more, so one mass stands for them only roughly. The polaron's binding and mass count as no value, since so strongly coupled a carrier may well trap itself and hop, which a large polaron's model doesn't describe."]}, "run_times": {"this_property": ["r²SCAN DFPT Γ-point phonons, permittivity and Born charges with their ground state (34 atoms, 3×3×3 k-mesh, 4×4×4 k-mesh for the field's response in a reduced basis, 8×8×8 k-mesh for the sum of the electric susceptibility): 2.6 min on 16 vCPUs (AMD EPYC).", "r²SCAN single point with band energies (34 atoms, 3×3×3 k-mesh, bands at 56 k-points): 6 s on 16 vCPUs (AMD EPYC).", "Together these used 44 vCPU-minutes."]}}